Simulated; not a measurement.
{"formula": "Zn2V2O7", "space_group": "P-1", "property": "surface energy and band edges", "of": {"face": "(0 0 1)", "termination": "2 O, with Zn at 0.29 Å beneath it as cut"}, "method": {"name": "r²SCAN on a slab, with HSE06 for the band edges that are marked so", "program": "dft", "known_error": "In our tests on ten faces, ionisation energies were on average 0.4 eV off in HSE06 and 0.8 in r²SCAN, and up to 1.1 and 1.7 too low (MgO), and seven faces' affinities 0.3 and 0.4 eV off on average, and up to 0.9 and 1.2; the surface energy is untested."}, "notes": ["The cut breaks 14.8 Zn–O (2.04 Å) bonds per nm², for the two new faces together.", "The slab is bare and stoichiometric. A learned potential (PET-OMat) chose its cut and starting positions, from which r²SCAN relaxed it, with its middle held. A reconstruction may have been missed.", "The remaining notes are on the crystal's structure and ground state.", "In our tests on thirteen oxides of pentavalent V, the gap in r²SCAN was from 13% narrower than the measured one to 30% wider, and more often wider."], "caution": "Some of these results are doubtful; see the notes after them.", "values": {"surface_energy_J_per_m2": 0.53, "ionisation_energy_eV": 7.46, "electron_affinity_eV": 5.03, "ionisation_energy_hse06_eV": 8.26, "electron_affinity_hse06_eV": 4.59, "gap_at_face_eV": 2.43, "tensile_surface_stress_averaged_over_directions_N_per_m": 3.7, "outer_atoms_move_out_from_slab_middle_A": {"O": 0.21}}, "structure": {"cell": {"a": 5.09, "b": 5.434, "c": 10.569, "alpha": 102.1, "beta": 100.43, "gamma": 102.3}, "sites": [["Zn", "2i", 0.0377, 0.2878, 0.0758], ["Zn", "2i", 0.3825, 0.2363, 0.392], ["V", "2i", 0.012, 0.3942, 0.631], ["V", "2i", 0.4277, 0.1791, 0.8567], ["O", "2i", 0.1232, 0.3843, 0.2728], ["O", "2i", 0.206, 0.8994, 0.4276], ["O", "2i", 0.2167, 0.0703, 0.9535], ["O", "2i", 0.2451, 0.4819, 0.5284], ["O", "2i", 0.2629, 0.6189, 0.0471], ["O", "2i", 0.2593, 0.354, 0.7599], ["O", "2i", 0.4796, 0.9266, 0.7567]], "relaxed_in": "r²SCAN", "starting_structure": "a guess, made by putting other elements into another crystal's structure, and relaxing or resizing it with learned potentials", "slab": {"atoms": 66, "thickness_A": 30.1, "surface_cell": {"a": 5.09, "b": 5.43, "gamma": 102.3}}}, "ground_state": {"method": "r²SCAN", "program": "dft", "energy_above_hull_meV_per_atom": 13, "magnetic_order": "none"}, "notes_on_the_results": {"notes": ["Relaxing moves O atoms by up to 1.2 Å, so the values are of a face that has rearranged, and may no longer end as it was cut.", "Another cut of this face gives 0.48 J/m².", "The remaining notes are on the crystal's structure and ground state.", "The crystal lies 13 meV per atom above another structure of this formula, one from the Materials Project in space group C2/c."]}, "run_times": {"this_property": ["The learned potential PET-OMat, first guess at the structure, which DFT may not use (22 atoms): 11 s on 4 vCPUs (AMD EPYC).", "The learned potential PET-OMat, screening and relaxations of candidate slabs, 4 runs: from 2.8 min (at most 128 atoms, 1 face) to 16 min (at most 128 atoms, 18 faces) on 16 vCPUs (AMD EPYC), summing to 28 min.", "r²SCAN relaxation in a fixed cell, 7 runs (cell with vacuum): from 23 s (44 atoms, 12 k-points, 7 steps) to 90 s (88 atoms, 6 k-points, 11 steps) on 16 vCPUs (AMD EPYC), summing to 5.1 min.", "r²SCAN single point, 11 runs: from 7 s (22 atoms, 64 k-points) to 51 s (88 atoms, 8 k-points, cell with vacuum) on 16 vCPUs, summing to 4.2 min.", "r²SCAN single point, 2 runs (22 atoms): 11 s (48 k-points) and 12 s (40 k-points) on 4 vCPUs (AMD EPYC).", "r²SCAN single point with band energies, 4 runs: from 8 s (22 atoms, 50 k-points, bands at 1 k-point) to 81 s (88 atoms, 8 k-points, bands at 22 k-points, cell with vacuum) on 16 vCPUs, summing to 3.4 min.", "r²SCAN single point with band energies (22 atoms, 32 k-points, bands at 1 k-point): 9 s on 4 vCPUs (AMD EPYC).", "HSE06 single point with band energies (22 atoms, 50 k-points, bands at 7 k-points): 31 s on 16 vCPUs (AMD EPYC).", "HSE06 single point, 3 runs (cell with vacuum): from 58 s (44 atoms, 9 k-points) to 1.7 min (66 atoms, 6 k-points) on 16 vCPUs (AMD EPYC), summing to 3.8 min.", "Together these used 12 vCPU-hours.", "These runs were for 4 cuts of its faces together."]}}